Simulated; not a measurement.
{"formula": "FeRh2Al3", "space_group": "P4/mmm", "property": "magnetic moments under pressure", "method": {"name": "r²SCAN, from cells of slightly less and more volume with the shape and atoms relaxed, at 0 K", "program": "dft", "known_error": "In our tests of r²SCAN on three strongly magnetic metals, the net moment's fall with pressure was within 12% of the measured one in two of them, but three times too small in YFe₂, and in 29 crystals whose d ln m/d ln V was 1 or more, another meta-GGA found no magnetic order in half, and typically differed by a factor of two in the rest."}, "notes": ["The remaining notes are on the crystal's structure and ground state.", "r²SCAN puts the magnetic metals Cr, Fe and Co too low in energy beside many of their compounds, so one that has been made can seem unstable, most of all where that element is among its competing phases.", "r²SCAN can give a metal moments that are too large, or that the real one lacks, and can choose the wrong order."], "caution": "The crystal's structure or ground state is in some doubt; see the notes after the results.", "values": {"log_moment_slope_with_log_volume": 3.1, "hydrostatic_bulk_modulus_GPa": 159}, "structure": {"cell": {"a": 2.936, "c": 9.024}, "sites": [["Fe", "1a", 0, 0, 0], ["Rh", "2g", 0, 0, 0.3324], ["Al", "1d", 0.5, 0.5, 0.5], ["Al", "2h", 0.5, 0.5, 0.1629]], "relaxed_in": "r²SCAN", "starting_structure": "a calculated one from the Alexandria database"}, "ground_state": {"method": "r²SCAN", "program": "dft", "energy_above_hull_meV_per_atom": 22, "magnetic_order": "antiferromagnetic"}, "notes_on_the_results": {"notes": ["With 2% less and more volume (steps of 0.02 in ln V), and the shape and atoms relaxed, in the same magnetic order, the pressure changes by +3.26 and −3.09 GPa, which is a bulk modulus of 159 GPa. Each 1% of volume changes a by 0.26% and c by 0.49%.", "The integral of the spin density's size, which is 0.43 μB per atom, changes by −6.93% when squeezed and by +5.48% when stretched, so d ln m/d ln V is 3.10.", "The remaining notes are on the crystal's structure and ground state.", "In its magnetic order, a distortion strains the crystal by up to 0.9%, which is averaged out in the structure that is given."]}, "run_times": {"this_property": ["r²SCAN relaxation in a fixed cell, 8 runs (12 atoms, 576 k-points, spin-polarised): from 12 s (1 step) to 37 s (4 steps) on 16 vCPUs (AMD EPYC), summing to 2.9 min."]}}